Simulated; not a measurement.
{"property": "migration barrier, by several methods", "host": "CdTe", "host_structure": "zinc-blende", "defect": "interstitial Ge", "charge": 2, "unpaired_electrons": 0, "definition": "The highest point of the lowest path that was found on which the guest can travel without end in at least one direction, counted from the defect's lowest form (a form is a relaxed local minimum), at a fixed charge and spin. As for diffusion in equilibrium, the path needn't pass through that form, though a guest that starts there has to get out of it first. The guest may take a host atom's site while that atom stays beside it (within 3.3 Å for the lowest form, unless the path has a lower one, and about 4.7 Å on the way, or 0.3 Å more in the larger cell). It leaves out the energy to form the defect, and any trapping at others. That path is r²SCAN's, for travel in all three dimensions. A rough first look in r²SCAN tried the charges +4, +2 and 0, and set aside +4, for which it had no lowest form that held its carriers. This one was taken as the lowest of the rest over part of the gap. It needn't be the stable one at a given Fermi level.", "in_every_method": "The structures are r²SCAN's, in fixed supercells on the host's r²SCAN lattice, and the other methods' values are at those. A method shares the doubts of those that it builds on. There is no zero-point, thermal or spin–orbit term, and the two functionals have no added dispersion term. The values are for supercells with no spin polarisation, and a state with opposite moments on two parts of the defect can be lower. A charged cell has a uniform background, and no correction, which would nearly cancel in a barrier.", "check_against_measurements": "Only the two functionals were set against measurements of anything like this defect. The search can miss a lower form or path, which no later method would mend, and a measured barrier can include trapping or be along a harder direction.", "methods": [{"method": "r²SCAN", "program": "dft", "how": "Plane-wave PAW DFT, on the host's r²SCAN lattice, with the supercell fixed and all atoms free. Forms were relaxed from many starts and joined by climbing-image elastic bands, in r²SCAN at 420 eV, in 64 sites with 2×2×2 k-points. The search then went on from its low forms and hops in 128 sites with one mean-value k-point. In all it took 63 relaxations and 45 bands in r²SCAN. r²SCAN's barrier is from single points on the deciding structures, at 520 eV with 2×2×2 k-points. Those runs were made earlier, and aren't among the times below.", "known_error": "It missed 10 loosely measured barriers of interstitials, most in nitrides, by 0.43 eV on average (at worst 1.15 too low).", "barrier_eV": 0.91}, {"method": "HSE06", "program": "dft", "how": "r²SCAN's value, plus the change from r²SCAN to HSE06 in self-consistent single points, in 64 sites at 520 eV with 2×2×2 k-points.", "known_error": "With its own structures it did about as well as r²SCAN on those.", "barrier_eV": 0.98}, {"method": "RPA+ on r²SCAN's orbitals", "program": "dft", "how": "r²SCAN's value, plus the change from r²SCAN to exact exchange with random-phase correlation and a local short-range correction, evaluated once on r²SCAN's orbitals. That is for the whole cell of 64 sites at 500 eV, without the cores' correlation, at the one k-point (½, ½, 0).", "known_error": "It wasn't checked on this sort of defect, and was no nearer than r²SCAN to other guests' measured barriers. Another k-point moved its change by up to 0.24 eV in a test with a small gap, and by 0.03 or less in four others.", "barrier_eV": 0.92, "each_run_with_its_scf": ["94.9 minutes on 32 vCPUs, with 43 GiB", "84.3 minutes on 32 vCPUs, with 43 GiB"]}, {"method": "RPA+ on HSE06's orbitals", "program": "dft", "how": "HSE06's value, plus the change from HSE06 to exact exchange with random-phase correlation and a local short-range correction, evaluated once on HSE06's orbitals. That is for the whole cell of 64 sites at 500 eV, without the cores' correlation, at the one k-point (½, ½, 0).", "known_error": "It wasn't checked on this sort of defect, and was no nearer than r²SCAN to other guests' measured barriers. Other k-points moved its change by up to 0.05 eV in five hops in Si and Ge.", "barrier_eV": 0.92, "each_run_with_its_scf": ["146.1 minutes on 60 vCPUs, with 51 GiB", "87.6 minutes on 60 vCPUs, with 51 GiB"]}, {"method": "CCSD(T) embedded in RPA+", "program": "dft", "how": "The value in RPA+ on HSE06's orbitals, plus the change when coupled cluster with singles, doubles and perturbative triples replaces it for a region around the defect, in the same cell and at the same k-point. It keeps about 8 to 11 virtual natural orbitals for each occupied one, with an MP2 correction for more. The rest of the crystal stays in RPA+.", "known_error": "It wasn't checked on this sort of defect, and was no nearer than r²SCAN to other guests' measured barriers. A larger region or more virtual orbitals moved it by up to 0.03 eV in five simple closed-shell hops.", "why_null": "It wasn't run, since a region of whole shells, with all the nearest neighbours of the atoms that change, would have over about 48 occupied orbitals, the limit that was set for these machines' memory.", "barrier_eV": null}], "structures": {"about": "r²SCAN's places in the smaller cell, in Å, of the atoms near the change, at the minimum and then at the saddle, where like atoms are paired by nearness. The saddle needn't lie beside the minimum, so the arrows needn't show a single hop, and an atom's periodic image may be nearer to the guest than the place that is shown.", "unit_cell_ang": [[6.557, 0.0, 0.0], [0.0, 6.557, 0.0], [0.0, 0.0, 6.557]], "supercell_ang": [[0.0, 0.0, 13.115], [13.115, 0.0, 0.0], [0.0, 13.115, 0.0]], "atoms": ["Ge 0.00 0.00 0.00 → 0.69 0.68 -0.69", "Te -1.65 1.64 -1.64 → -1.72 1.70 -1.70", "Te 1.65 1.64 1.66 → 1.70 1.70 1.73", "Te 1.66 -1.65 -1.65 → 1.70 -1.73 -1.70", "Te -1.65 -1.67 1.66 → -1.61 -1.61 1.61", "Cd 0.01 -0.01 -3.43 → -0.10 -0.10 -3.55", "Cd 3.43 -0.01 0.01 → 3.55 -0.10 0.10", "Cd 0.00 3.43 0.02 → -0.10 3.55 0.10"]}, "run_times": ["r²SCAN single point, in the DFT code, 2 runs (65 atoms): 56 to 58 s each on 16 vCPUs (AMD EPYC).", "HSE06 single point, in the DFT code, 2 runs (65 atoms): 395 to 450 s each on 16 vCPUs (AMD EPYC).", "RPA+ single point on r²SCAN's orbitals, in the DFT code, 2 runs (65 atoms): 5,058 to 5,696 s each on 32 vCPUs (Intel Xeon).", "RPA+ single point on HSE06's orbitals, in the DFT code, 2 runs (65 atoms): 5,255 to 8,765 s each on 60 vCPUs (Intel Xeon)."]}